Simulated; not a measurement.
{"material": "amorphous Zr₀.₉Sn₀.₁O₂ on 4H-SiC", "family": "amorphous insulators on GaN and silicon carbide", "design": {"channel": "4H-SiC", "host": "Zr", "guest": "Sn", "share": 0.1, "nitrogen": 0}, "what": "one periodic stack of amorphous Zr₀.₉Sn₀.₁O₂ and 4H-SiC(0001), with two interfaces", "formula": "Sn3Zr28C120H24O74Si120", "method": "Quenched from the melt with the learned potential PET-MAD, and partly relaxed in r²SCAN with the channel's inner planes held. The barriers use this stack's line-up, HSE06 edges for the channel, and dielectric-dependent PBE0 edges for the vibrating glass. The channel is two mirrored halves, whose backs are capped with hydrogen and face each other across a gap.", "check_against_measurements": {"summary": "Barriers for holes were compared with 18 photoemission values from three groups, mostly of simple oxides on GaN. A change of insulator within one group's values was 0.63 eV off, against 1.03 eV for predicting no change, but among the metal oxides alone it was hardly better than predicting no change. Barriers for electrons failed the same check (1.6 eV off, no better than no change), and oxynitrides, the interface's own dipole and the other properties are unchecked.", "properties": {"barrier for holes": {"bar": "missed, with an error in a change of 0.63 eV, where 0.5 was allowed and predicting no change gives 1.03", "least_change_taken_as_resolved": "0.65 eV"}}, "failed": {"barrier for electrons": "an error in a change of 1.63 eV, against a bar of 0.50 and 1.60 for predicting no change"}}, "known_limit": "Against 12 measured cases on GaN and SiC, ten of this method's conduction edges were within about 0.8 eV, as often high as low. MgO's was about 3 eV too low, and that of an oxide of Al and Ti 1.5 eV too high. So a change in the barrier for electrons between insulators was no better than predicting none.", "caveats": ["By our own rule, a cell is partly crystallised if its cations' strongest Bragg peak is over half a perfect crystal's. Glassy ones have 0.15 to 0.4 of it, and some lie between.", "The hybrid's gaps of these glasses can miss those of real films by about 2 eV either way. Silica's is 9.9 eV against a measured 8.9 (Afanas'ev and Stesmans, 2000), and MgO's barriers on GaN are 2.3 eV for holes and 0.1 for electrons, against a measured 1.2 and 2.8 (Supardan and colleagues, 2019)."], "quench_ps": 13.8, "partly_crystallised": false, "strongest_bragg_peak_of_the_cations": 0.32, "barriers_ev": {"electrons": 0.058, "holes": 1.957}, "r2scan_gap_at_one_k_point_ev": 2.036, "largest_force_left_ev_angstrom": 0.59, "structure_from_learned_potential": {"lattice_angstrom": [[9.228, 5.328, 0.0], [-9.228, 5.328, 0.0], [0.0, 0.0, 43.998]], "sites_fractional": [["Si", 0.9999, 0.4994, 0.6229], ["Si", 0.168, 0.8323, 0.6224], ["Si", 0.0023, 0.9983, 0.624], ["Si", 0.1702, 0.3352, 0.6236], ["Si", 0.3336, 0.6677, 0.624], ["Si", 0.3335, 0.1653, 0.6231], ["Si", 0.503, 0.5013, 0.6243], ["Si", 0.6694, 0.8344, 0.6229], ["Si", 0.5049, 0.0008, 0.6232], ["Si", 0.6691, 0.3343, 0.6236], ["Si", 0.8342, 0.666, 0.623], ["Si", 0.8364, 0.17, 0.6217], ["C", 0.1666, 0.6653, 0.6085], ["C", 0.3364, 0.0001, 0.609], ["C", 0.1679, 0.1666, 0.6091], ["C", 0.337, 0.5023, 0.6094], ["C", 0.5012, 0.8333, 0.609], ["C", 0.5012, 0.3333, 0.6094], ["C", 0.6678, 0.6669, 0.6089], ["C", 0.8366, 0.0017, 0.6089], ["C", 0.6683, 0.1683, 0.6083], ["C", 0.834, 0.4992, 0.6086], ["C", 0.001, 0.8324, 0.6085], ["C", 0.0035, 0.3354, 0.6086], ["Si", 0.1664, 0.6661, 0.5658], ["Si", 0.334, 0.0001, 0.5659], ["Si", 0.1667, 0.1666, 0.566], ["Si", 0.3343, 0.5006, 0.5662], ["Si", 0.4999, 0.8331, 0.566], ["Si", 0.5001, 0.3334, 0.5661], ["Si", 0.6664, 0.6665, 0.566], ["Si", 0.8341, 0.0002, 0.5659], ["Si", 0.6666, 0.167, 0.5656], ["Si", 0.8334, 0.4997, 0.5658], ["Si", 0.9999, 0.8331, 0.5658], ["Si", 0.0008, 0.3339, 0.5657], ["C", 0.1667, 0.5, 0.5514], ["C", 0.3333, 0.8333, 0.5514], ["C", 0.1667, 1.0, 0.5514], ["C", 0.3333, 0.3333, 0.5514], ["C", 0.5, 0.6667, 0.5514], ["C", 0.5, 0.1667, 0.5514], ["C", 0.6667, 0.5, 0.5514], ["C", 0.8333, 0.8333, 0.5514], ["C", 0.6667, 1.0, 0.5514], ["C", 0.8333, 0.3333, 0.5514], ["C", 0.0, 0.6667, 0.5514], ["C", 0.0, 0.1667, 0.5514], ["Si", 0.1667, 0.5, 0.5084], ["Si", 0.3333, 0.8333, 0.5084], ["Si", 0.1667, 1.0, 0.5084], ["Si", 0.3333, 0.3333, 0.5084], ["Si", 0.5, 0.6667, 0.5084], ["Si", 0.5, 0.1667, 0.5084], ["Si", 0.6667, 0.5, 0.5084], ["Si", 0.8333, 0.8333, 0.5084], ["Si", 0.6667, 1.0, 0.5084], ["Si", 0.8333, 0.3333, 0.5084], ["Si", 0.0, 0.6667, 0.5084], ["Si", 0.0, 0.1667, 0.5084], ["C", 0.1667, 0.6667, 0.4941], ["C", 0.3333, 0.0, 0.4941], ["C", 0.1667, 0.1667, 0.4941], ["C", 0.3333, 0.5, 0.4941], ["C", 0.5, 0.8333, 0.4941], ["C", 0.5, 0.3333, 0.4941], ["C", 0.6667, 0.6667, 0.4941], ["C", 0.8333, 0.0, 0.4941], ["C", 0.6667, 0.1667, 0.4941], ["C", 0.8333, 0.5, 0.4941], ["C", 0.0, 0.8333, 0.4941], ["C", 0.0, 0.3333, 0.4941], ["Si", 0.1667, 0.6667, 0.4512], ["Si", 0.3333, 0.0, 0.4512], ["Si", 0.1667, 0.1667, 0.4512], ["Si", 0.3333, 0.5, 0.4512], ["Si", 0.5, 0.8333, 0.4512], ["Si", 0.5, 0.3333, 0.4512], ["Si", 0.6667, 0.6667, 0.4512], ["Si", 0.8333, 0.0, 0.4512], ["Si", 0.6667, 0.1667, 0.4512], ["Si", 0.8333, 0.5, 0.4512], ["Si", 0.0, 0.8333, 0.4512], ["Si", 0.0, 0.3333, 0.4512], ["C", 1.0, 0.5, 0.437], ["C", 0.1667, 0.8333, 0.437], ["C", 0.0, 0.0, 0.437], ["C", 0.1667, 0.3333, 0.437], ["C", 0.3333, 0.6667, 0.437], ["C", 0.3333, 0.1667, 0.437], ["C", 0.5, 0.5, 0.437], ["C", 0.6667, 0.8333, 0.437], ["C", 0.5, 1.0, 0.437], ["C", 0.6667, 0.3333, 0.437], ["C", 0.8333, 0.6667, 0.437], ["C", 0.8333, 0.1667, 0.437], ["Si", 1.0, 0.5, 0.3939], ["Si", 0.1667, 0.8333, 0.3939], ["Si", 0.0, 0.0, 0.3939], ["Si", 0.1667, 0.3333, 0.3939], ["Si", 0.3333, 0.6667, 0.3939], ["Si", 0.3333, 0.1667, 0.3939], ["Si", 0.5, 0.5, 0.3939], ["Si", 0.6667, 0.8333, 0.3939], ["Si", 0.5, 1.0, 0.3939], ["Si", 0.6667, 0.3333, 0.3939], ["Si", 0.8333, 0.6667, 0.3939], ["Si", 0.8333, 0.1667, 0.3939], ["C", 0.1667, 0.6667, 0.3796], ["C", 0.3333, 0.0, 0.3796], ["C", 0.1667, 0.1667, 0.3796], ["C", 0.3333, 0.5, 0.3796], ["C", 0.5, 0.8333, 0.3796], ["C", 0.5, 0.3333, 0.3796], ["C", 0.6667, 0.6667, 0.3796], ["C", 0.8333, 0.0, 0.3796], ["C", 0.6667, 0.1667, 0.3796], ["C", 0.8333, 0.5, 0.3796], ["C", 0.0, 0.8333, 0.3796], ["C", 0.0, 0.3333, 0.3796], ["H", 0.1667, 0.6667, 0.3553], ["H", 0.3333, 0.0, 0.3553], ["H", 0.1667, 0.1667, 0.3553], ["H", 0.3333, 0.5, 0.3553], ["H", 0.5, 0.8333, 0.3553], ["H", 0.5, 0.3333, 0.3553], ["H", 0.6667, 0.6667, 0.3553], ["H", 0.8333, 0.0, 0.3553], ["H", 0.6667, 0.1667, 0.3553], ["H", 0.8333, 0.5, 0.3553], ["H", 0.0, 0.8333, 0.3553], ["H", 0.0, 0.3333, 0.3553], ["Si", 0.0012, 0.5018, 0.9988], ["Si", 0.165, 0.8334, 0.9985], ["Si", 0.0037, 0.0018, 0.9981], ["Si", 0.1683, 0.3364, 0.9999], ["Si", 0.3323, 0.6701, 0.9987], ["Si", 0.3322, 0.1683, 0.0004], ["Si", 0.5035, 0.5058, 0.0013], ["Si", 0.6665, 0.8361, 0.9999], ["Si", 0.5037, 0.0031, 0.9977], ["Si", 0.6672, 0.3321, 0.9991], ["Si", 0.8364, 0.6722, 0.0001], ["Si", 0.8343, 0.1686, 0.9973], ["C", 0.1661, 0.6686, 0.0143], ["C", 0.3343, 0.0004, 0.013], ["C", 0.1659, 0.1678, 0.0146], ["C", 0.335, 0.5042, 0.0142], ["C", 0.4996, 0.8357, 0.0138], ["C", 0.5016, 0.3356, 0.0146], ["C", 0.6693, 0.6708, 0.0153], ["C", 0.8365, 0.0032, 0.013], ["C", 0.669, 0.1677, 0.0138], ["C", 0.8333, 0.5016, 0.0133], ["C", 0.0026, 0.8372, 0.0144], ["C", 0.9992, 0.3343, 0.0138], ["Si", 0.1665, 0.6671, 0.0567], ["Si", 0.3336, 0.9996, 0.0563], ["Si", 0.166, 0.1664, 0.0569], ["Si", 0.3334, 0.5009, 0.0569], ["Si", 0.4996, 0.8338, 0.0565], ["Si", 0.5004, 0.3336, 0.057], ["Si", 0.6672, 0.6675, 0.0574], ["Si", 0.8344, 0.001, 0.0562], ["Si", 0.6674, 0.1667, 0.0565], ["Si", 0.8333, 0.5001, 0.0565], ["Si", 0.0007, 0.8344, 0.0569], ["Si", 0.9993, 0.3332, 0.0565], ["C", 0.1667, 0.5, 0.0714], ["C", 0.3333, 0.8333, 0.0714], ["C", 0.1667, 1.0, 0.0714], ["C", 0.3333, 0.3333, 0.0714], ["C", 0.5, 0.6667, 0.0714], ["C", 0.5, 0.1667, 0.0714], ["C", 0.6667, 0.5, 0.0714], ["C", 0.8333, 0.8333, 0.0714], ["C", 0.6667, 1.0, 0.0714], ["C", 0.8333, 0.3333, 0.0714], ["C", 0.0, 0.6667, 0.0714], ["C", 0.0, 0.1667, 0.0714], ["Si", 0.1667, 0.5, 0.1145], ["Si", 0.3333, 0.8333, 0.1145], ["Si", 0.1667, 1.0, 0.1145], ["Si", 0.3333, 0.3333, 0.1145], ["Si", 0.5, 0.6667, 0.1145], ["Si", 0.5, 0.1667, 0.1145], ["Si", 0.6667, 0.5, 0.1145], ["Si", 0.8333, 0.8333, 0.1145], ["Si", 0.6667, 1.0, 0.1145], ["Si", 0.8333, 0.3333, 0.1145], ["Si", 0.0, 0.6667, 0.1145], ["Si", 0.0, 0.1667, 0.1145], ["C", 0.1667, 0.6667, 0.1288], ["C", 0.3333, 0.0, 0.1288], ["C", 0.1667, 0.1667, 0.1288], ["C", 0.3333, 0.5, 0.1288], ["C", 0.5, 0.8333, 0.1288], ["C", 0.5, 0.3333, 0.1288], ["C", 0.6667, 0.6667, 0.1288], ["C", 0.8333, 0.0, 0.1288], ["C", 0.6667, 0.1667, 0.1288], ["C", 0.8333, 0.5, 0.1288], ["C", 0.0, 0.8333, 0.1288], ["C", 0.0, 0.3333, 0.1288], ["Si", 0.1667, 0.6667, 0.1717], ["Si", 0.3333, 0.0, 0.1717], ["Si", 0.1667, 0.1667, 0.1717], ["Si", 0.3333, 0.5, 0.1717], ["Si", 0.5, 0.8333, 0.1717], ["Si", 0.5, 0.3333, 0.1717], ["Si", 0.6667, 0.6667, 0.1717], ["Si", 0.8333, 0.0, 0.1717], ["Si", 0.6667, 0.1667, 0.1717], ["Si", 0.8333, 0.5, 0.1717], ["Si", 0.0, 0.8333, 0.1717], ["Si", 0.0, 0.3333, 0.1717], ["C", 1.0, 0.5, 0.1859], ["C", 0.1667, 0.8333, 0.1859], ["C", 0.0, 0.0, 0.1859], ["C", 0.1667, 0.3333, 0.1859], ["C", 0.3333, 0.6667, 0.1859], ["C", 0.3333, 0.1667, 0.1859], ["C", 0.5, 0.5, 0.1859], ["C", 0.6667, 0.8333, 0.1859], ["C", 0.5, 1.0, 0.1859], ["C", 0.6667, 0.3333, 0.1859], ["C", 0.8333, 0.6667, 0.1859], ["C", 0.8333, 0.1667, 0.1859], ["Si", 1.0, 0.5, 0.2289], ["Si", 0.1667, 0.8333, 0.2289], ["Si", 0.0, 0.0, 0.2289], ["Si", 0.1667, 0.3333, 0.2289], ["Si", 0.3333, 0.6667, 0.2289], ["Si", 0.3333, 0.1667, 0.2289], ["Si", 0.5, 0.5, 0.2289], ["Si", 0.6667, 0.8333, 0.2289], ["Si", 0.5, 1.0, 0.2289], ["Si", 0.6667, 0.3333, 0.2289], ["Si", 0.8333, 0.6667, 0.2289], ["Si", 0.8333, 0.1667, 0.2289], ["C", 0.1667, 0.6667, 0.2432], ["C", 0.3333, 0.0, 0.2432], ["C", 0.1667, 0.1667, 0.2432], ["C", 0.3333, 0.5, 0.2432], ["C", 0.5, 0.8333, 0.2432], ["C", 0.5, 0.3333, 0.2432], ["C", 0.6667, 0.6667, 0.2432], ["C", 0.8333, 0.0, 0.2432], ["C", 0.6667, 0.1667, 0.2432], ["C", 0.8333, 0.5, 0.2432], ["C", 0.0, 0.8333, 0.2432], ["C", 0.0, 0.3333, 0.2432], ["H", 0.1667, 0.6667, 0.2676], ["H", 0.3333, 0.0, 0.2676], ["H", 0.1667, 0.1667, 0.2676], ["H", 0.3333, 0.5, 0.2676], ["H", 0.5, 0.8333, 0.2676], ["H", 0.5, 0.3333, 0.2676], ["H", 0.6667, 0.6667, 0.2676], ["H", 0.8333, 0.0, 0.2676], ["H", 0.6667, 0.1667, 0.2676], ["H", 0.8333, 0.5, 0.2676], ["H", 0.0, 0.8333, 0.2676], ["H", 0.0, 0.3333, 0.2676], ["O", 0.1511, 0.7669, 0.8408], ["O", 0.706, 0.1646, 0.8386], ["O", 0.8345, 0.1807, 0.6588], ["O", 0.5398, 0.9279, 0.7945], ["O", 0.7856, 0.4692, 0.7964], ["O", 0.5432, 0.6916, 0.9019], ["O", 0.3333, 0.1786, 0.9639], ["O", 0.5041, 0.5718, 0.8436], ["O", 0.1805, 0.1679, 0.7119], ["O", 0.3803, 0.7205, 0.854], ["O", 0.3738, 0.3662, 0.9057], ["Zr", 0.3613, 0.1084, 0.7964], ["O", 0.4342, 0.7049, 0.7666], ["O", 0.9725, 0.6616, 0.91], ["O", 0.3327, 0.1581, 0.6608], ["Zr", 0.6597, 0.7694, 0.7543], ["Zr", 0.367, 0.5259, 0.8807], ["O", 0.8397, 0.8449, 0.9064], ["Zr", 0.1604, 0.6378, 0.9321], ["O", 0.4911, 0.1845, 0.9092], ["O", 0.0163, 0.004, 0.9604], ["Zr", 0.0614, 0.8772, 0.923], ["O", 0.0808, 0.5931, 0.7792], ["O", 0.0292, 0.9294, 0.7361], ["Zr", 0.6969, 0.0003, 0.6886], ["Zr", 0.0755, 0.7683, 0.7554], ["O", 0.2692, 0.3124, 0.8514], ["Zr", 0.3208, 0.8676, 0.8663], ["O", 0.6992, 0.6666, 0.7227], ["Zr", 0.8717, 0.2623, 0.8641], ["Zr", 0.3221, 0.3607, 0.6931], ["O", 0.5129, 0.3224, 0.7926], ["Zr", 0.8813, 0.3321, 0.696], ["O", 0.3283, 0.4884, 0.724], ["O", 0.6719, 0.3367, 0.6614], ["Zr", 0.6417, 0.1237, 0.9245], ["O", 0.5329, 0.956, 0.8931], ["Zr", 0.3655, 0.2094, 0.8749], ["Zr", 0.8055, 0.5119, 0.8854], ["O", 0.8238, 0.9679, 0.7692], ["Zr", 0.2167, 0.5286, 0.7574], ["O", 0.9949, 0.4947, 0.6609], ["O", 0.5194, 0.515, 0.9642], ["Sn", 0.6777, 0.8862, 0.8821], ["O", 0.5079, 0.4953, 0.662], ["O", 0.1932, 0.1375, 0.7908], ["Zr", 0.4885, 0.1562, 0.6913], ["Zr", 0.1656, 0.661, 0.69], ["O", 0.6245, 0.6579, 0.7923], ["O", 0.8331, 0.1664, 0.9598], ["Zr", 0.6929, 0.5259, 0.6928], ["O", 0.9437, 0.4668, 0.8513], ["O", 0.8929, 0.1378, 0.712], ["O", 0.182, 0.0401, 0.8952], ["O", 0.5245, 0.0128, 0.6607], ["O", 0.318, 0.6731, 0.9621], ["O", 0.5215, 0.0137, 0.9612], ["Zr", 0.69, 0.3236, 0.7634], ["O", 0.18, 0.3425, 0.6602], ["O", 0.1963, 0.5238, 0.9003], ["O", 0.6675, 0.1655, 0.7086], ["O", 0.578, 0.3673, 0.8589], ["O", 0.01, 0.9872, 0.6607], ["Zr", 0.0132, 0.1111, 0.7439], ["O", 0.3697, 0.0664, 0.8416], ["Zr", 0.6298, 0.4968, 0.8227], ["O", 0.8221, 0.652, 0.6597], ["O", 0.2764, 0.5043, 0.8032], ["O", 0.803, 0.0913, 0.8966], ["O", 0.1508, 0.8258, 0.9614], ["Sn", 0.9782, 0.6202, 0.8182], ["O", 0.5915, 0.8867, 0.7255], ["O", 0.3264, 0.9853, 0.711], ["O", 0.1702, 0.829, 0.6595], ["Zr", 0.4352, 0.9049, 0.7521], ["Zr", 0.7529, 0.0658, 0.8053], ["O", 0.6643, 0.5107, 0.9153], ["O", 0.0366, 0.7345, 0.708], ["O", 0.7882, 0.3218, 0.9006], ["O", 0.1703, 0.339, 0.9637], ["O", 0.9541, 0.7535, 0.7886], ["Zr", 0.4921, 0.3336, 0.939], ["O", 0.7899, 0.4383, 0.7213], ["O", 0.8412, 0.6922, 0.9636], ["O", 0.2364, 0.828, 0.9072], ["Zr", 0.1261, 0.9567, 0.6936], ["O", 0.2573, 0.725, 0.7324], ["O", 0.8191, 0.6247, 0.8462], ["Zr", 0.4761, 0.7068, 0.8149], ["O", 0.6546, 0.317, 0.9621], ["O", 0.3196, 0.6712, 0.6608], ["Sn", 0.0297, 0.1921, 0.9329], ["O", 0.9632, 0.1928, 0.829], ["O", 0.266, 0.9063, 0.7762], ["Zr", 0.692, 0.6963, 0.9357], ["O", 0.6755, 0.8478, 0.6598], ["O", 0.7866, 0.2182, 0.7738], ["O", 0.0964, 0.3019, 0.7663], ["O", 0.6621, 0.8289, 0.9634], ["O", 0.066, 0.4666, 0.7163], ["O", 0.5016, 0.1235, 0.7602], ["Zr", 0.1636, 0.2886, 0.8118], ["O", 0.6834, 0.8811, 0.8372], ["O", 0.0078, 0.5076, 0.9622], ["O", 0.5023, 0.3388, 0.7092]]}, "structure_after_r2scan": {"lattice_angstrom": [[9.228, 5.328, 0.0], [-9.228, 5.328, 0.0], [0.0, 0.0, 43.998]], "sites_fractional": [["Si", 0.0006, 0.4992, 0.6224], ["Si", 0.1697, 0.8328, 0.6222], ["Si", 0.0032, 0.998, 0.6239], ["Si", 0.171, 0.3347, 0.6238], ["Si", 0.3347, 0.6674, 0.6237], ["Si", 0.3336, 0.1647, 0.6229], ["Si", 0.5035, 0.5008, 0.6243], ["Si", 0.67, 0.8342, 0.623], ["Si", 0.5062, 0.0007, 0.623], ["Si", 0.6699, 0.3341, 0.6232], ["Si", 0.8347, 0.6658, 0.6227], ["Si", 0.8365, 0.169, 0.6216], ["C", 0.1675, 0.6655, 0.6086], ["C", 0.3376, 0.0002, 0.6091], ["C", 0.1682, 0.1663, 0.6093], ["C", 0.3373, 0.5016, 0.6096], ["C", 0.5021, 0.8331, 0.6092], ["C", 0.5015, 0.3329, 0.6096], ["C", 0.6681, 0.6669, 0.6091], ["C", 0.8373, 0.0012, 0.6092], ["C", 0.6692, 0.168, 0.6082], ["C", 0.8348, 0.4993, 0.6085], ["C", 0.002, 0.8323, 0.6087], ["C", 0.004, 0.3345, 0.6089], ["Si", 0.1665, 0.6662, 0.5657], ["Si", 0.3343, 0.0001, 0.5658], ["Si", 0.1668, 0.1665, 0.5661], ["Si", 0.3343, 0.5004, 0.5663], ["Si", 0.5001, 0.8331, 0.566], ["Si", 0.5001, 0.3333, 0.5661], ["Si", 0.6664, 0.6666, 0.566], ["Si", 0.8343, 0.0001, 0.5659], ["Si", 0.6667, 0.167, 0.5655], ["Si", 0.8335, 0.4997, 0.5656], ["Si", 0.0001, 0.833, 0.5658], ["Si", 0.001, 0.3336, 0.5657], ["C", 0.1667, 0.5, 0.5514], ["C", 0.3333, 0.8333, 0.5514], ["C", 0.1667, 1.0, 0.5514], ["C", 0.3333, 0.3333, 0.5514], ["C", 0.5, 0.6667, 0.5514], ["C", 0.5, 0.1667, 0.5514], ["C", 0.6667, 0.5, 0.5514], ["C", 0.8333, 0.8333, 0.5514], ["C", 0.6667, 1.0, 0.5514], ["C", 0.8333, 0.3333, 0.5514], ["C", 0.0, 0.6667, 0.5514], ["C", 0.0, 0.1667, 0.5514], ["Si", 0.1667, 0.5, 0.5084], ["Si", 0.3333, 0.8333, 0.5084], ["Si", 0.1667, 1.0, 0.5084], ["Si", 0.3333, 0.3333, 0.5084], ["Si", 0.5, 0.6667, 0.5084], ["Si", 0.5, 0.1667, 0.5084], ["Si", 0.6667, 0.5, 0.5084], ["Si", 0.8333, 0.8333, 0.5084], ["Si", 0.6667, 1.0, 0.5084], ["Si", 0.8333, 0.3333, 0.5084], ["Si", 0.0, 0.6667, 0.5084], ["Si", 0.0, 0.1667, 0.5084], ["C", 0.1667, 0.6667, 0.4941], ["C", 0.3333, 0.0, 0.4941], ["C", 0.1667, 0.1667, 0.4941], ["C", 0.3333, 0.5, 0.4941], ["C", 0.5, 0.8333, 0.4941], ["C", 0.5, 0.3333, 0.4941], ["C", 0.6667, 0.6667, 0.4941], ["C", 0.8333, 0.0, 0.4941], ["C", 0.6667, 0.1667, 0.4941], ["C", 0.8333, 0.5, 0.4941], ["C", 0.0, 0.8333, 0.4941], ["C", 0.0, 0.3333, 0.4941], ["Si", 0.1667, 0.6667, 0.4512], ["Si", 0.3333, 0.0, 0.4512], ["Si", 0.1667, 0.1667, 0.4512], ["Si", 0.3333, 0.5, 0.4512], ["Si", 0.5, 0.8333, 0.4512], ["Si", 0.5, 0.3333, 0.4512], ["Si", 0.6667, 0.6667, 0.4512], ["Si", 0.8333, 0.0, 0.4512], ["Si", 0.6667, 0.1667, 0.4512], ["Si", 0.8333, 0.5, 0.4512], ["Si", 0.0, 0.8333, 0.4512], ["Si", 0.0, 0.3333, 0.4512], ["C", 1.0, 0.5, 0.437], ["C", 0.1667, 0.8333, 0.437], ["C", 0.0, 0.0, 0.437], ["C", 0.1667, 0.3333, 0.437], ["C", 0.3333, 0.6667, 0.437], ["C", 0.3333, 0.1667, 0.437], ["C", 0.5, 0.5, 0.437], ["C", 0.6667, 0.8333, 0.437], ["C", 0.5, 1.0, 0.437], ["C", 0.6667, 0.3333, 0.437], ["C", 0.8333, 0.6667, 0.437], ["C", 0.8333, 0.1667, 0.437], ["Si", 1.0, 0.5, 0.3939], ["Si", 0.1667, 0.8333, 0.3939], ["Si", 0.0, 0.0, 0.3939], ["Si", 0.1667, 0.3333, 0.3939], ["Si", 0.3333, 0.6667, 0.3939], ["Si", 0.3333, 0.1667, 0.3939], ["Si", 0.5, 0.5, 0.3939], ["Si", 0.6667, 0.8333, 0.3939], ["Si", 0.5, 1.0, 0.3939], ["Si", 0.6667, 0.3333, 0.3939], ["Si", 0.8333, 0.6667, 0.3939], ["Si", 0.8333, 0.1667, 0.3939], ["C", 0.1667, 0.6667, 0.3796], ["C", 0.3333, 0.0, 0.3796], ["C", 0.1667, 0.1667, 0.3796], ["C", 0.3333, 0.5, 0.3796], ["C", 0.5, 0.8333, 0.3796], ["C", 0.5, 0.3333, 0.3796], ["C", 0.6667, 0.6667, 0.3796], ["C", 0.8333, 0.0, 0.3796], ["C", 0.6667, 0.1667, 0.3796], ["C", 0.8333, 0.5, 0.3796], ["C", 0.0, 0.8333, 0.3796], ["C", 0.0, 0.3333, 0.3796], ["H", 0.1667, 0.6667, 0.3553], ["H", 0.3333, 0.0, 0.3553], ["H", 0.1667, 0.1667, 0.3553], ["H", 0.3333, 0.5, 0.3553], ["H", 0.5, 0.8333, 0.3553], ["H", 0.5, 0.3333, 0.3553], ["H", 0.6667, 0.6667, 0.3553], ["H", 0.8333, 0.0, 0.3553], ["H", 0.6667, 0.1667, 0.3553], ["H", 0.8333, 0.5, 0.3553], ["H", 0.0, 0.8333, 0.3553], ["H", 0.0, 0.3333, 0.3553], ["Si", 0.9995, 0.4993, 0.9988], ["Si", 0.1633, 0.8305, 0.9998], ["Si", 0.9981, 0.9971, 0.0007], ["Si", 0.1622, 0.3288, 0.9981], ["Si", 0.3301, 0.6674, 0.9987], ["Si", 0.3288, 0.1643, 0.0013], ["Si", 0.5001, 0.5022, 0.0019], ["Si", 0.6633, 0.833, 0.0004], ["Si", 0.5001, 0.0005, 0.9991], ["Si", 0.6655, 0.3301, 0.9997], ["Si", 0.8348, 0.6709, 0.9995], ["Si", 0.8327, 0.1645, 0.9977], ["C", 0.1644, 0.6655, 0.0142], ["C", 0.3315, 0.9977, 0.0136], ["C", 0.1629, 0.1652, 0.0145], ["C", 0.3296, 0.4984, 0.0128], ["C", 0.4969, 0.8326, 0.0138], ["C", 0.4993, 0.3328, 0.0144], ["C", 0.6672, 0.6679, 0.0149], ["C", 0.8323, 0.9998, 0.0135], ["C", 0.668, 0.1659, 0.0137], ["C", 0.8322, 0.5004, 0.0126], ["C", 0.9999, 0.8333, 0.0146], ["C", 0.9978, 0.3315, 0.0128], ["Si", 0.1663, 0.6665, 0.0569], ["Si", 0.3329, 0.999, 0.0569], ["Si", 0.1656, 0.1665, 0.0572], ["Si", 0.3318, 0.4995, 0.0566], ["Si", 0.499, 0.8331, 0.0568], ["Si", 0.5002, 0.3332, 0.0573], ["Si", 0.6672, 0.667, 0.0574], ["Si", 0.8331, 0.0004, 0.0569], ["Si", 0.6675, 0.1665, 0.0568], ["Si", 0.8332, 0.5001, 0.0565], ["Si", 0.0, 0.8333, 0.0574], ["Si", 0.9994, 0.3327, 0.0564], ["C", 0.1667, 0.5, 0.0714], ["C", 0.3333, 0.8333, 0.0714], ["C", 0.1667, 1.0, 0.0714], ["C", 0.3333, 0.3333, 0.0714], ["C", 0.5, 0.6667, 0.0714], ["C", 0.5, 0.1667, 0.0714], ["C", 0.6667, 0.5, 0.0714], ["C", 0.8333, 0.8333, 0.0714], ["C", 0.6667, 1.0, 0.0714], ["C", 0.8333, 0.3333, 0.0714], ["C", 0.0, 0.6667, 0.0714], ["C", 0.0, 0.1667, 0.0714], ["Si", 0.1667, 0.5, 0.1145], ["Si", 0.3333, 0.8333, 0.1145], ["Si", 0.1667, 1.0, 0.1145], ["Si", 0.3333, 0.3333, 0.1145], ["Si", 0.5, 0.6667, 0.1145], ["Si", 0.5, 0.1667, 0.1145], ["Si", 0.6667, 0.5, 0.1145], ["Si", 0.8333, 0.8333, 0.1145], ["Si", 0.6667, 1.0, 0.1145], ["Si", 0.8333, 0.3333, 0.1145], ["Si", 0.0, 0.6667, 0.1145], ["Si", 0.0, 0.1667, 0.1145], ["C", 0.1667, 0.6667, 0.1288], ["C", 0.3333, 0.0, 0.1288], ["C", 0.1667, 0.1667, 0.1288], ["C", 0.3333, 0.5, 0.1288], ["C", 0.5, 0.8333, 0.1288], ["C", 0.5, 0.3333, 0.1288], ["C", 0.6667, 0.6667, 0.1288], ["C", 0.8333, 0.0, 0.1288], ["C", 0.6667, 0.1667, 0.1288], ["C", 0.8333, 0.5, 0.1288], ["C", 0.0, 0.8333, 0.1288], ["C", 0.0, 0.3333, 0.1288], ["Si", 0.1667, 0.6667, 0.1717], ["Si", 0.3333, 0.0, 0.1717], ["Si", 0.1667, 0.1667, 0.1717], ["Si", 0.3333, 0.5, 0.1717], ["Si", 0.5, 0.8333, 0.1717], ["Si", 0.5, 0.3333, 0.1717], ["Si", 0.6667, 0.6667, 0.1717], ["Si", 0.8333, 0.0, 0.1717], ["Si", 0.6667, 0.1667, 0.1717], ["Si", 0.8333, 0.5, 0.1717], ["Si", 0.0, 0.8333, 0.1717], ["Si", 0.0, 0.3333, 0.1717], ["C", 1.0, 0.5, 0.1859], ["C", 0.1667, 0.8333, 0.1859], ["C", 0.0, 0.0, 0.1859], ["C", 0.1667, 0.3333, 0.1859], ["C", 0.3333, 0.6667, 0.1859], ["C", 0.3333, 0.1667, 0.1859], ["C", 0.5, 0.5, 0.1859], ["C", 0.6667, 0.8333, 0.1859], ["C", 0.5, 1.0, 0.1859], ["C", 0.6667, 0.3333, 0.1859], ["C", 0.8333, 0.6667, 0.1859], ["C", 0.8333, 0.1667, 0.1859], ["Si", 1.0, 0.5, 0.2289], ["Si", 0.1667, 0.8333, 0.2289], ["Si", 0.0, 0.0, 0.2289], ["Si", 0.1667, 0.3333, 0.2289], ["Si", 0.3333, 0.6667, 0.2289], ["Si", 0.3333, 0.1667, 0.2289], ["Si", 0.5, 0.5, 0.2289], ["Si", 0.6667, 0.8333, 0.2289], ["Si", 0.5, 1.0, 0.2289], ["Si", 0.6667, 0.3333, 0.2289], ["Si", 0.8333, 0.6667, 0.2289], ["Si", 0.8333, 0.1667, 0.2289], ["C", 0.1667, 0.6667, 0.2432], ["C", 0.3333, 0.0, 0.2432], ["C", 0.1667, 0.1667, 0.2432], ["C", 0.3333, 0.5, 0.2432], ["C", 0.5, 0.8333, 0.2432], ["C", 0.5, 0.3333, 0.2432], ["C", 0.6667, 0.6667, 0.2432], ["C", 0.8333, 0.0, 0.2432], ["C", 0.6667, 0.1667, 0.2432], ["C", 0.8333, 0.5, 0.2432], ["C", 0.0, 0.8333, 0.2432], ["C", 0.0, 0.3333, 0.2432], ["H", 0.1667, 0.6667, 0.2676], ["H", 0.3333, 0.0, 0.2676], ["H", 0.1667, 0.1667, 0.2676], ["H", 0.3333, 0.5, 0.2676], ["H", 0.5, 0.8333, 0.2676], ["H", 0.5, 0.3333, 0.2676], ["H", 0.6667, 0.6667, 0.2676], ["H", 0.8333, 0.0, 0.2676], ["H", 0.6667, 0.1667, 0.2676], ["H", 0.8333, 0.5, 0.2676], ["H", 0.0, 0.8333, 0.2676], ["H", 0.0, 0.3333, 0.2676], ["O", 0.1111, 0.7492, 0.8368], ["O", 0.7209, 0.1512, 0.8414], ["O", 0.8324, 0.1771, 0.6591], ["O", 0.553, 0.9291, 0.7942], ["O", 0.7324, 0.4324, 0.7937], ["O", 0.5488, 0.6963, 0.9006], ["O", 0.3266, 0.1715, 0.9646], ["O", 0.4923, 0.573, 0.844], ["O", 0.1849, 0.169, 0.7124], ["O", 0.3754, 0.7351, 0.8532], ["O", 0.3737, 0.3727, 0.9072], ["Zr", 0.3319, 0.094, 0.797], ["O", 0.4255, 0.7093, 0.7668], ["O", 0.9634, 0.6479, 0.9096], ["O", 0.3316, 0.1555, 0.661], ["Zr", 0.6535, 0.7668, 0.7535], ["Zr", 0.3638, 0.5286, 0.8815], ["O", 0.8366, 0.8366, 0.9083], ["Zr", 0.1575, 0.6398, 0.9329], ["O", 0.482, 0.1814, 0.9096], ["O", 0.999, 0.991, 0.9626], ["Zr", 0.0397, 0.8578, 0.9272], ["O", 0.0555, 0.5719, 0.7767], ["O", 0.0336, 0.927, 0.7353], ["Zr", 0.6975, 0.9984, 0.6887], ["Zr", 0.0663, 0.7588, 0.7532], ["O", 0.2574, 0.3153, 0.8552], ["Zr", 0.274, 0.8452, 0.8618], ["O", 0.6981, 0.6667, 0.7224], ["Zr", 0.8943, 0.2678, 0.8632], ["Zr", 0.3257, 0.3635, 0.6934], ["O", 0.4171, 0.312, 0.802], ["Zr", 0.8892, 0.3311, 0.6948], ["O", 0.3375, 0.4943, 0.7245], ["O", 0.6723, 0.3351, 0.6612], ["Zr", 0.6504, 0.1394, 0.9301], ["O", 0.6065, 0.9864, 0.9004], ["Zr", 0.3678, 0.2197, 0.8751], ["Zr", 0.7958, 0.4998, 0.8849], ["O", 0.8234, 0.9582, 0.769], ["Zr", 0.2156, 0.5275, 0.7567], ["O", 0.9972, 0.4951, 0.6606], ["O", 0.5126, 0.5095, 0.9643], ["Sn", 0.713, 0.8969, 0.8837], ["O", 0.5088, 0.4944, 0.6621], ["O", 0.1544, 0.1023, 0.7889], ["Zr", 0.4932, 0.1587, 0.6896], ["Zr", 0.1682, 0.6601, 0.6888], ["O", 0.6097, 0.652, 0.7921], ["O", 0.8331, 0.1574, 0.9591], ["Zr", 0.6974, 0.5279, 0.6923], ["O", 0.9334, 0.4596, 0.8485], ["O", 0.8922, 0.1329, 0.7127], ["O", 0.1349, 0.0668, 0.9096], ["O", 0.5278, 0.0136, 0.6609], ["O", 0.3157, 0.6695, 0.9616], ["O", 0.5143, 0.0132, 0.9623], ["Zr", 0.6997, 0.3026, 0.7581], ["O", 0.1817, 0.3414, 0.6607], ["O", 0.1911, 0.5308, 0.8992], ["O", 0.6686, 0.1696, 0.7114], ["O", 0.5612, 0.3584, 0.8593], ["O", 0.0121, 0.9869, 0.661], ["Zr", 0.0183, 0.1064, 0.745], ["O", 0.3338, 0.0519, 0.8437], ["Zr", 0.602, 0.4886, 0.8208], ["O", 0.8238, 0.6525, 0.6595], ["O", 0.2741, 0.5119, 0.8034], ["O", 0.9041, 0.1254, 0.8965], ["O", 0.1466, 0.8174, 0.9621], ["Sn", 0.9418, 0.5911, 0.8137], ["O", 0.5868, 0.8867, 0.7257], ["O", 0.3386, 0.9917, 0.7127], ["O", 0.1767, 0.8322, 0.6595], ["Zr", 0.4308, 0.9065, 0.7521], ["Zr", 0.7671, 0.0595, 0.8064], ["O", 0.6594, 0.5023, 0.9156], ["O", 0.0377, 0.7343, 0.7066], ["O", 0.7925, 0.3157, 0.8993], ["O", 0.1527, 0.315, 0.9604], ["O", 0.9211, 0.7219, 0.7836], ["Zr", 0.4822, 0.3249, 0.9402], ["O", 0.8021, 0.4422, 0.7195], ["O", 0.8423, 0.696, 0.9621], ["O", 0.2177, 0.8406, 0.9047], ["Zr", 0.1322, 0.9603, 0.6927], ["O", 0.2516, 0.7237, 0.7322], ["O", 0.796, 0.6028, 0.8444], ["Zr", 0.47, 0.7113, 0.8146], ["O", 0.6527, 0.3148, 0.9621], ["O", 0.3221, 0.6704, 0.6607], ["Sn", 0.025, 0.15, 0.9335], ["O", 0.9813, 0.2025, 0.8264], ["O", 0.2572, 0.8933, 0.7768], ["Zr", 0.6699, 0.6811, 0.9369], ["O", 0.6773, 0.8483, 0.6602], ["O", 0.7992, 0.2117, 0.7741], ["O", 0.1137, 0.3044, 0.7657], ["O", 0.6585, 0.8245, 0.9636], ["O", 0.0728, 0.4632, 0.715], ["O", 0.4979, 0.1318, 0.7662], ["Zr", 0.1899, 0.2949, 0.81], ["O", 0.6985, 0.8805, 0.8392], ["O", 0.0083, 0.5046, 0.9617], ["O", 0.5071, 0.3386, 0.7092]]}, "definitions": "The barrier for holes is the channel's valence edge less the insulator's, and that for electrons is the insulator's conduction edge less the channel's. By our own rule, the glass's valence edge passes over one filled level for every 20 anions, which in oxides usually puts it 0.2 to 0.7 eV under the highest, and with nitrogen can put it further. Its conduction edge passes over up to as many empty levels that are spread over fewer than ten atoms.", "run_times": ["r²SCAN and HSE06 on the channel's crystal (8 atoms): 8 s on 16 vCPUs (Intel Xeon).", "melt, quench and vibrations of the glass with PET-MAD, 6 runs (99 atoms): 1,696 to 2,419 s each on 4 vCPUs (AMD EPYC).", "r²SCAN relaxation of the glass in the DFT code, 6 runs (99 atoms): 115 to 508 s each on 16 vCPUs (AMD EPYC, Intel Xeon).", "levels of the glass in the DFT code, once with HSE06 and twice with dielectric-dependent PBE0, 6 runs (99 atoms): 220 to 436 s each on 16 vCPUs (AMD EPYC, Intel Xeon).", "melt and quench of the insulator on the channel with PET-MAD, 10 runs (273 atoms): 1,148 to 1,526 s each on 16 vCPUs (AMD EPYC).", "r²SCAN relaxation of the stack in the DFT code, 10 runs (369 atoms): 301 to 759 s each on 16 vCPUs (Intel Xeon)."]}